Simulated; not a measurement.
{"formula": "Nb5Rh6Au", "space_group": "Immm", "property": "plasma frequency and Fermi velocity", "method": {"name": "r²SCAN", "program": "The DFT code and BoltzTraP2 26.3.1", "known_error": "In our tests on 28 metals, its plasma frequencies missed the measured ones by 13% in the median and were mostly too high, most of all in the magnets Fe and FeSn, at 1.7 and 2.6 times the measured."}, "notes": ["BoltzTraP2 interpolated the bands from 9024 irreducible k-points. The sums over the Fermi surface are at 300 K, without spin–orbit coupling. The plasma frequency is Drude's, unscreened. All electrons are taken to have one mean free path λ, which isn't calculated. Correlations that make electrons heavier are left out."], "values": {"plasma_frequency_eV": 3.24, "rms_fermi_velocity_1e5_m_per_s": 3.05, "resistivity_times_mean_free_path_1e-16_ohm_m2": 16.2, "lowest_plasma_frequency_eV": 2.59, "highest_plasma_frequency_eV": 3.9, "resistivity_times_mean_free_path_along_best_axis_1e-16_ohm_m2": 11.9, "resistivity_times_mean_free_path_along_worst_axis_1e-16_ohm_m2": 24.9}, "structure": {"cell": {"a": 4.043, "b": 7.643, "c": 12.086}, "sites": [["Nb", "2a", 0, 0, 0], ["Nb", "4i", 0, 0, 0.3304], ["Nb", "4j", 0.5, 0, 0.1553], ["Rh", "4h", 0, 0.2463, 0.5], ["Rh", "8l", 0, 0.2523, 0.1689], ["Au", "2d", 0.5, 0, 0.5]], "relaxed_in": "r²SCAN", "starting_structure": "a calculated one from the Alexandria database"}, "ground_state": {"method": "r²SCAN", "program": "dft", "energy_above_hull_meV_per_atom": 30, "magnetic_order": "none"}, "notes_on_the_results": {"notes": ["The plasma frequency is 3.90 eV along a, 3.10 along b and 2.59 along c, with a root mean square of 3.24. On their own k-mesh, these sums have 0.67 states per eV and atom at the Fermi level.", "The resistivity times λ is 11.9 × 10⁻¹⁶ Ω m² along a, 16.4 along b and 24.9 along c, with a harmonic mean of 16.2."]}, "run_times": {"this_property": ["r²SCAN single point with band energies, 24 runs (12 atoms, 288 k-points): from 9 s (bands at 76 k-points) to 2.5 min (bands at 903 k-points) on 16 vCPUs, summing to 17 min.", "BoltzTraP2, band interpolation and Boltzmann transport, 4 runs (12 atoms, 9 bands): from 4 s (76 irreducible k-points) to 10 s (1,272 irreducible k-points) on 4 vCPUs (Intel Xeon), summing to 23 s.", "BoltzTraP2, band interpolation and Boltzmann transport, 2 runs (12 atoms, 9 bands): 41 s (3,312 irreducible k-points) and 4.0 min (9,024 irreducible k-points) on 32 vCPUs.", "Together these used 7.2 vCPU-hours."]}}